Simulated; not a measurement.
{"formula": "NH4NiGa2(PO4)3·2H2O", "space_group": "C2/c", "property": "dielectric response", "method": {"name": "r²SCAN+U (U = 2.4 eV on Ni) finite displacements for the vibrations and the Born charges, by forces and Berry phases, and HSE06 perturbation theory for the electronic permittivity, at 0 K, in its magnetic order", "program": "dft", "known_error": "In our tests of this method on magnetic insulators in which HSE06 gave a value, most of them with a U, the electronic permittivity was typically 5% from the measured one (12 crystals, whose mean errors reached 10%), and the static one typically 7% (15, many measured at room temperature, whose mean errors reached 21%), but no tested crystal was molecular or hydrogen-bonded."}, "notes": ["Perturbation theory here doesn't take r²SCAN with spin, so the electronic permittivity is HSE06's, on the same structure.", "Harmonic stretches of bonds to H lie several per cent above the real ones.", "The indices and the reflectance, at normal incidence, hold well below the gap and above the vibrations, and the polarisability is by Clausius and Mossotti's relation. A single permittivity is a mean over directions, and the single index and the reflectance follow from the mean electronic permittivity. The principal indices are listed lowest first, and the birefringence is their spread.", "Tensors have x along a and y in the plane of a and b, and a Born tensor is that of the atom at its site's listed position, with a row for each direction of the field. An element's sites are numbered in the structure's order.", "The listed frequencies are harmonic, at Γ and transverse, with each degenerate set given once, and a negative one is imaginary. Stability away from Γ wasn't calculated.", "The remaining notes are on the crystal's structure and ground state.", "In our tests on oxides of divalent Mn or Ni, the gap in r²SCAN with a U was mostly too narrow, by up to 1.8 eV.", "r²SCAN+U can choose the wrong magnetic order, or give one to a crystal that really has none."], "caution": "Some of these results are doubtful; see the notes after them.", "structure": {"cell": {"a": 13.309, "b": 10.105, "c": 8.89, "beta": 107.51}, "sites": [["N", "4e", 0, 0.127, 0.25], ["H", "8f", 0.0373, 0.1867, 0.3422], ["H", "8f", 0.0523, 0.0655, 0.2184], ["H", "8f", 0.1404, 0.2756, 0.0438], ["H", "8f", 0.1456, 0.1276, 0.9934], ["Ni", "4e", 0, 0.7754, 0.25], ["Ga", "8f", 0.171, 0.4261, 0.5683], ["P", "4e", 0, 0.5008, 0.25], ["P", "8f", 0.211, 0.1267, 0.6797], ["O", "8f", 0.0575, 0.4085, 0.3853], ["O", "8f", 0.073, 0.4012, 0.6994], ["O", "8f", 0.1001, 0.1011, 0.687], ["O", "8f", 0.0987, 0.2036, 0.9814], ["O", "8f", 0.2053, 0.4086, 0.1609], ["O", "8f", 0.2274, 0.0411, 0.5458], ["O", "8f", 0.2365, 0.2724, 0.657]], "relaxed_in": "r²SCAN+U (U = 2.4 eV on Ni)", "starting_structure": "a calculated one from the Materials Project"}, "values": {"static_permittivity": null, "electronic_permittivity": 2.57, "ionic_permittivity": null, "refractive_index": 1.6, "principal_refractive_indices": [1.586, 1.603, 1.619], "birefringence": 0.034, "reflectance_below_the_gap": 0.054, "electronic_polarisability_Å3_per_formula_unit": 23.4, "static_permittivity_tensor": null, "electronic_permittivity_tensor": [[2.56, 0, -0.02], [0, 2.62, 0], [-0.02, 0, 2.53]], "born_charges_e": [{"site": "N", "mean": -0.61, "tensor": [[-0.61, 0, 0.11], [0, -0.88, 0], [0.1, 0, -0.34]]}, {"site": "H1", "mean": 0.41, "tensor": [[0.33, 0.01, 0.01], [0.02, 0.51, 0.08], [0.01, 0.04, 0.38]]}, {"site": "H2", "mean": 0.56, "tensor": [[0.57, -0.37, -0.1], [-0.36, 0.82, 0.11], [-0.08, 0.08, 0.31]]}, {"site": "H3", "mean": 0.6, "tensor": [[0.37, 0.22, 0.12], [0.18, 0.78, 0.34], [0.13, 0.46, 0.64]]}, {"site": "H4", "mean": 0.54, "tensor": [[0.43, -0.21, -0.05], [-0.25, 0.79, -0.11], [0.01, -0.18, 0.39]]}, {"site": "Ni", "mean": 2.09, "tensor": [[2.24, 0, 0.04], [0, 2.15, 0], [0.05, 0, 1.88]]}, {"site": "Ga", "mean": 3.2, "tensor": [[3.32, 0.2, -0.41], [-0.33, 2.97, -0.12], [-0.35, 0.07, 3.31]]}, {"site": "P1", "mean": 3.46, "tensor": [[3.29, 0, 0.36], [0, 3.45, 0], [0, 0, 3.64]]}, {"site": "P2", "mean": 3.55, "tensor": [[3.64, -0.38, -0.05], [-0.21, 3.44, -0.35], [-0.11, -0.15, 3.56]]}, {"site": "O1", "mean": -1.7, "tensor": [[-1.4, 0.25, -0.58], [0.26, -1.42, 0.57], [-0.52, 0.57, -2.29]]}, {"site": "O2", "mean": -1.69, "tensor": [[-2.05, 0.28, 0.53], [0.21, -1.73, -0.05], [0.56, -0.15, -1.29]]}, {"site": "O3", "mean": -1.65, "tensor": [[-2.52, -0.05, 0.2], [0.1, -1.4, 0.03], [0.27, 0.03, -1.04]]}, {"site": "O4", "mean": -1.02, "tensor": [[-0.77, 0.01, -0.12], [0.06, -1.1, -0.06], [-0.16, -0.1, -1.19]]}, {"site": "O5", "mean": -1.8, "tensor": [[-1.43, 0.27, -0.52], [0.31, -1.72, 0.6], [-0.51, 0.4, -2.26]]}, {"site": "O6", "mean": -1.73, "tensor": [[-1.75, 0.2, 0.66], [0.2, -1.51, -0.43], [0.59, -0.46, -1.92]]}, {"site": "O7", "mean": -1.72, "tensor": [[-1.19, 0.09, 0.05], [-0.09, -2.78, 0.46], [0.09, 0.53, -1.2]]}], "infrared_active_frequencies_cm-1": [-116, 86, 97, 117, 123, 124, 128, 136, 150, 158, 161, 172, 174, 176, 198, 199, 206, 218, 223, 225, 232, 234, 242, 247, 257, 268, 277, 314, 322, 325, 338, 344, 362, 365, 398, 423, 426, 444, 448, 489, 499, 521, 523, 542, 546, 549, 563, 563, 576, 577, 641, 661, 689, 706, 721, 787, 802, 962, 977, 991, 1006, 1009, 1023, 1050, 1072, 1089, 1112, 1150, 1154, 1398, 1474, 1486, 1660, 1661, 1703, 1716, 3218, 3218, 3444, 3452, 3484, 3522, 3572, 3576], "permittivity_that_each_adds": null, "other_optical_frequencies_cm-1": [-110, 80, 86, 87, 97, 111, 118, 120, 130, 142, 145, 151, 154, 160, 165, 173, 179, 187, 193, 197, 206, 209, 217, 218, 229, 234, 242, 259, 270, 279, 308, 314, 345, 346, 357, 362, 406, 413, 431, 434, 450, 463, 492, 495, 517, 519, 544, 548, 553, 558, 566, 582, 582, 666, 683, 684, 719, 728, 792, 804, 966, 983, 999, 1001, 1009, 1040, 1043, 1054, 1075, 1092, 1128, 1148, 1397, 1477, 1493, 1671, 1672, 1702, 1712, 3214, 3218, 3439, 3443, 3484, 3523, 3569, 3571], "highest_polar_longitudinal_frequency_cm-1": 3590}, "ground_state": {"method": "r²SCAN+U", "program": "dft", "energy_above_hull_meV_per_atom": 0, "magnetic_order": "ferromagnetic", "kind_of_order_is_decided_in_this_method": false}, "notes_on_the_results": {"notes": ["The static permittivity is too unsure to count as a result. A vibration at Γ is imaginary, at 116i cm⁻¹, so in r²SCAN+U the crystal would distort, unless zero-point motion or heat holds it. The ions' response holds only at a minimum. Moving the atoms along the vibration at 116i cm⁻¹ would lower the space group to Cc. From the electrons and the real vibrations alone, the static permittivity would be 6.17 along b, and from 5.94 to 8.61 in the plane of a and c, with a mean of 6.91. That leaves out a polar vibration that came out imaginary or at zero, so a real crystal's value may be far higher for a field along that vibration's dipole.", "The lowest optical vibration's kinetic energy is 86% H, and the highest one's 93% H.", "By site, the lowest vibration's kinetic energy is 74% H1 and 11% H2.", "The structure's symmetry forbids piezoelectricity.", "For comparison, the crystal was relaxed again and calculated wholly in PBEsol, with a U of 6.2 eV on Ni. Its volume there is 0.1% smaller. Its gap on the k-mesh is then 4.30 eV. That gives a mean electronic permittivity of 2.81 and no firm static one, with the lowest vibration at 98i cm⁻¹. That relaxation, and any run in PBEsol with phonons or Berry phases, count in this record's times, but not in its values.", "The remaining notes are on the crystal's structure and ground state.", "The magnetic order is undecided, since the lowest states are too close to rank with confidence.", "The gap depends on the order: in r²SCAN+U and on the same k-points, another state, with opposed spins and no net moment, has a gap that is 0.05 eV wider."]}, "run_times": {"this_property": ["r²SCAN+U finite-difference Γ-point phonons with their ground state (58 atoms, 18 k-points, spin-polarised): 66 min on 16 vCPUs (Intel Xeon).", "r²SCAN+U single point with Berry-phase polarisation, 88 runs (58 atoms, 3×3×3 k-mesh, spin-polarised): 27 s to 3.8 min each on 16 vCPUs, summing to 90 min.", "HSE06 single point (58 atoms, 9 k-points, spin-polarised): 90 s on 16 vCPUs (Intel Xeon).", "HSE06 DFPT permittivity and Born charges with their ground state (58 atoms, 9 k-points, further k-points of its own for the field's response, spin-polarised): 13 min on 32 vCPUs (Intel Xeon).", "PBEsol+U single point (58 atoms, 18 k-points, spin-polarised): 18 s on 16 vCPUs (Intel Xeon).", "PBEsol+U relaxation, 2 runs (58 atoms, spin-polarised): 57 s (72 k-points, 2 steps) and 1.8 min (18 k-points, 10 steps) on 16 vCPUs (Intel Xeon).", "PBEsol+U single point with band energies, 2 runs (58 atoms, 72 k-points, spin-polarised): 58 s (bands at 40 k-points) and 98 s (bands at 69 k-points) on 16 vCPUs (Intel Xeon).", "PBEsol+U DFPT Γ-point phonons, permittivity and Born charges with their ground state (58 atoms, 18 k-points, further k-points of its own for the field's response, spin-polarised): 7.4 min on 16 vCPUs (Intel Xeon).", "Together these used 52 vCPU-hours."]}}